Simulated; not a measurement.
{"material": "amorphous Hf₄₆Zr₃₅Si₁₉ oxide", "family": "amorphous high-κ oxides", "design": {"base": "Hf", "second": "Si", "second_percent": 19, "third": "Zr", "third_percent": 35, "fourth": null, "fourth_percent": 0, "nitrogen": 0}, "nominal_atomic_percent": {"Hf": 15.33, "O": 66.67, "Si": 6.33, "Zr": 11.67}, "method": "One cell of this glass, which learned potentials quenched from the melt and DFT then relaxed. One cell's values scatter about the glass's. Springs kept the hot anions from pairing. So fast a quench leaves more disorder than a real glass has, and the composition may really crystallise or unmix. VASP then calculated the cells in r²SCAN+rVV10 at one k-point, without spin. A cell counts as relaxed if no force is over 0.15 eV/Å. A learned potential proposes how the ions follow a strain or a field, and directions in which it slides are pinned. That can leave one cell's modulus a fifth too high. The moduli are Voigt's averages, an upper bound. Neighbours are counted within 1.32 times the cation's usual distance to its three nearest anions, and their means are over the cations. The mean bond length averages each kind of bond's median. The formation energy is from the elements' crystals and molecules, whose runs had their own cutoff and k-meshes, with no correction. The electrons' responses are plain r²SCAN's. The spectrum is of independent electrons on a finer mesh, with the empty bands raised by HSE06's shift. Tauc's line is fitted where α is 30,000 to 200,000 per cm, and no gap is given where it ends well below the cells' lowest transitions. The index is at 633 nm, from ε∞ in a finite field, with that spectrum's dispersion.", "check_against_measurements": {"summary": "Against measurements on dense films and bulk glasses of oxides and oxynitrides, this method's mean error, and its root-mean-square error in a change, were: density 1% low and 5% (45 cases); Young's modulus 18% low and 21% (29 cases); index 1% high and 3% (34 cases); dielectric constant κ 3% low and 37% (76 cases); Tauc gap 13% low and 23% (31 cases, and 1 with no value). Over amorphous materials of all sorts, they were 1% high and 2% for 50 bond lengths, and 1% high and 13% for 53 coordination numbers. No formation energy or thermal conductivity was compared.", "properties": {"density": {"bar": "met", "least_change_taken_as_resolved": "12%"}, "Young's modulus": {"bar": "missed, with an error in a change of 21% (23% among films), against a bar of 11% and 64% for predicting no change", "least_change_taken_as_resolved": "26%"}, "refractive index": {"bar": "missed, with an error in a change of 4.1% among films, against a bar of 3.5% and 19% for predicting no change", "least_change_taken_as_resolved": "7%"}, "dielectric constant κ": {"bar": "missed, with an error in a change of 37% (45% among films), against a bar of 15% and 90% for predicting no change", "least_change_taken_as_resolved": "57%"}, "Tauc gap": {"bar": "missed, with an error in a change of 23%, against a bar of 9% and 39% for predicting no change", "least_change_taken_as_resolved": "26%"}, "mean bond length": {"bar": "missed, with an error in a change of 2.7% among films, against a bar of 2% and 22% for predicting no change", "least_change_taken_as_resolved": "4%"}, "mean coordination number": {"bar": "missed, with an error in a change of 13% (15% among films), against a bar of 10% and 69% for predicting no change", "least_change_taken_as_resolved": "17%"}}}, "known_limit": "In the comparison with measurements, five of nine films with much La or Zr had a calculated κ of 1.6 to 1.8 times the measured one, though two of LaLuO₃ had a third too little. So a rise in κ that comes from adding either may not be real.", "atoms_in_the_cell": {"Hf": 16, "O": 68, "Si": 6, "Zr": 12}, "density_g_per_cm3": 6.771, "youngs_modulus_gpa": 128.533, "mean_coordination": 6.029, "mean_bond_length_angstrom": 2.05, "formation_energy_ev_per_atom": -3.53, "bulk_modulus_gpa": 126.576, "shear_modulus_gpa": 48.293, "failures": [], "structure_from_the_learned_potential": {"cubic_cell_side_angstrom": 10.859, "positions_angstrom": {"Hf": [[0.342, 8.734, 5.069], [6.309, 7.814, 2.09], [7.676, 1.948, 0.67], [1.709, 4.839, 0.933], [9.529, 4.174, 8.959], [3.673, 7.914, 0.018], [4.502, 6.699, 7.925], [1.904, 9.842, 7.901], [8.383, 2.994, 3.928], [1.712, 3.893, 7.988], [9.604, 9.099, 9.823], [0.766, 7.753, 1.893], [1.137, 7.044, 8.654], [8.528, 1.108, 8.477], [8.389, 7.434, 7.409], [5.73, 0.339, 3.09]], "O": [[1.387, 0.93, 1.074], [4.685, 8.431, 6.906], [9.272, 2.44, 10.257], [8.539, 9.351, 8.108], [2.389, 8.999, 1.268], [5.412, 2.296, 2.652], [0.75, 8.966, 9.329], [3.855, 6.736, 4.513], [9.192, 0.906, 6.509], [5.761, 9.601, 9.279], [2.154, 6.349, 2.506], [0.274, 5.254, 8.316], [7.438, 1.174, 4.084], [6.156, 0.356, 1.101], [8.721, 5.278, 7.349], [3.247, 3.178, 3.929], [2.723, 5.716, 7.828], [10.246, 8.796, 0.865], [1.702, 0.707, 8.868], [7.044, 9.535, 3.203], [0.941, 3.661, 10.211], [10.679, 6.0, 1.198], [5.487, 4.084, 8.474], [6.315, 3.292, 0.068], [5.199, 4.678, 3.376], [8.384, 7.503, 2.297], [10.753, 2.604, 7.98], [10.718, 7.237, 3.665], [10.055, 0.192, 9.505], [3.14, 8.262, 8.867], [9.108, 5.158, 3.817], [4.603, 8.805, 3.258], [8.855, 0.653, 1.777], [3.725, 0.458, 3.483], [1.929, 6.643, 10.646], [0.556, 5.124, 5.102], [1.885, 2.815, 6.244], [1.479, 1.197, 4.385], [0.675, 10.386, 6.342], [1.28, 8.048, 6.84], [0.263, 9.712, 2.969], [9.807, 7.274, 8.913], [5.587, 10.574, 5.255], [3.324, 10.849, 6.737], [6.318, 6.855, 4.046], [9.761, 7.159, 5.834], [9.426, 9.707, 4.618], [6.651, 6.449, 8.112], [6.965, 0.523, 7.252], [4.941, 1.287, 8.911], [4.613, 2.469, 6.638], [3.481, 3.964, 1.413], [7.962, 3.038, 8.146], [8.267, 3.511, 2.01], [0.749, 3.702, 2.257], [4.742, 6.423, 9.928], [10.207, 2.632, 4.692], [2.147, 8.529, 3.81], [4.31, 6.994, 1.801], [7.283, 8.58, 5.988], [7.366, 0.545, 9.988], [5.355, 8.955, 0.645], [7.169, 3.767, 5.199], [6.705, 6.021, 1.161], [3.199, 3.156, 8.957], [8.461, 5.134, 10.375], [7.812, 9.189, 0.289], [5.279, 5.548, 6.117]], "Si": [[5.186, 5.768, 4.51], [3.337, 7.494, 3.119], [4.579, 2.708, 8.277], [10.168, 6.054, 4.663], [4.331, 3.489, 2.701], [6.462, 10.071, 10.715]], "Zr": [[3.412, 1.471, 5.31], [5.466, 8.516, 5.093], [6.371, 5.085, 10.273], [1.978, 10.676, 2.561], [1.185, 3.495, 4.09], [7.832, 10.559, 5.528], [5.23, 10.598, 7.682], [9.043, 9.656, 2.374], [8.753, 5.624, 1.679], [6.943, 4.442, 6.996], [0.194, 1.461, 6.187], [0.555, 1.566, 10.23]]}}, "structure_relaxed_by_dft": {"cubic_cell_side_angstrom": 10.849, "positions_angstrom": {"Hf": [[0.357, 8.713, 5.056], [6.319, 7.81, 2.088], [7.675, 1.94, 0.664], [1.7, 4.828, 0.922], [9.504, 4.174, 8.929], [3.682, 7.917, 0.017], [4.488, 6.711, 7.926], [1.905, 9.819, 7.872], [8.382, 2.993, 3.929], [1.703, 3.907, 7.967], [9.589, 9.099, 9.817], [0.766, 7.733, 1.868], [1.122, 7.039, 8.658], [8.521, 1.103, 8.46], [8.371, 7.436, 7.4], [5.733, 0.338, 3.082]], "O": [[1.393, 0.919, 1.054], [4.663, 8.436, 6.895], [9.258, 2.442, 10.23], [8.532, 9.362, 8.089], [2.401, 8.982, 1.286], [5.421, 2.297, 2.654], [0.746, 8.973, 9.313], [3.866, 6.751, 4.507], [9.215, 0.861, 6.524], [5.721, 9.569, 9.275], [2.16, 6.347, 2.509], [0.26, 5.254, 8.318], [7.443, 1.176, 4.087], [6.152, 0.362, 1.092], [8.698, 5.28, 7.326], [3.246, 3.171, 3.921], [2.717, 5.717, 7.841], [10.238, 8.783, 0.857], [1.648, 0.722, 8.788], [7.042, 9.526, 3.215], [0.948, 3.667, 10.199], [10.674, 5.979, 1.196], [5.473, 4.082, 8.485], [6.313, 3.29, 0.074], [5.188, 4.685, 3.37], [8.394, 7.492, 2.296], [10.734, 2.632, 7.967], [10.737, 7.208, 3.662], [10.031, 0.198, 9.522], [3.128, 8.243, 8.86], [9.113, 5.138, 3.813], [4.61, 8.816, 3.242], [8.845, 0.643, 1.778], [3.732, 0.468, 3.472], [1.915, 6.656, 10.658], [0.551, 5.103, 5.135], [1.905, 2.814, 6.233], [1.487, 1.197, 4.386], [0.689, 10.357, 6.311], [1.273, 8.026, 6.838], [0.272, 9.686, 2.959], [9.787, 7.28, 8.899], [5.573, 10.575, 5.24], [3.326, 0.002, 6.74], [6.325, 6.854, 4.042], [9.739, 7.155, 5.823], [9.426, 9.686, 4.61], [6.638, 6.45, 8.117], [6.958, 0.533, 7.229], [4.93, 1.279, 8.922], [4.628, 2.466, 6.647], [3.479, 3.961, 1.406], [7.938, 3.03, 8.126], [8.27, 3.49, 2.008], [0.749, 3.706, 2.263], [4.728, 6.418, 9.926], [10.198, 2.609, 4.704], [2.164, 8.538, 3.834], [4.314, 6.992, 1.796], [7.264, 8.57, 5.989], [7.358, 0.525, 9.967], [5.346, 8.961, 0.662], [7.152, 3.781, 5.18], [6.701, 6.009, 1.177], [3.176, 3.15, 8.949], [8.454, 5.132, 10.365], [7.793, 9.16, 0.285], [5.261, 5.553, 6.122]], "Si": [[5.189, 5.768, 4.51], [3.333, 7.505, 3.108], [4.568, 2.704, 8.291], [10.164, 6.042, 4.668], [4.332, 3.488, 2.696], [6.449, 10.058, 10.698]], "Zr": [[3.432, 1.467, 5.303], [5.45, 8.515, 5.084], [6.36, 5.087, 10.273], [1.974, 10.676, 2.563], [1.184, 3.483, 4.099], [7.832, 10.545, 5.521], [5.231, 10.595, 7.674], [9.045, 9.632, 2.385], [8.744, 5.599, 1.67], [6.918, 4.43, 6.99], [0.216, 1.449, 6.202], [0.552, 1.572, 10.207]]}}, "run_times": ["melt and quench on the learned potential PET-MAD-S 1.6 (with VASP's single points, to correct its pressure), 6 runs (99 to 102 atoms): 3,474 to 5,646 s each on 4 vCPUs (Intel Xeon).", "r²SCAN+rVV10 relaxation in VASP, 6 runs (99 to 102 atoms): 346 to 2,097 s each on 16 vCPUs (AMD EPYC).", "r²SCAN response to a field in VASP, 4 runs (99 to 102 atoms): 1,687 to 2,616 s each on 16 vCPUs (AMD EPYC).", "r²SCAN+rVV10 force constants in VASP, 4 runs (99 to 102 atoms): 596 to 861 s each on 16 vCPUs (AMD EPYC, Intel Xeon).", "r²SCAN+rVV10 elastic constants in VASP, 6 runs (99 to 102 atoms): 692 to 1,069 s each on 16 vCPUs (AMD EPYC, Intel Xeon).", "HSE06 levels in VASP, 4 runs (99 to 102 atoms): 218 to 275 s each on 16 vCPUs (AMD EPYC).", "r²SCAN optical spectrum in VASP, 4 runs (99 to 102 atoms): 406 to 1,199 s each on 16 vCPUs (AMD EPYC, Intel Xeon)."]}